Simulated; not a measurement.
{"formula": "Ba4Rh2In3", "space_group": "C2/m", "property": "relaxed structure and formation energy", "method": {"name": "r²SCAN", "program": "dft", "known_error": "On alloys and other crystals with few anions or none in our tests, it missed measured formation enthalpies by 0.05 eV per atom and volumes by 1.5% on average. Its competing phases and elements may have used one too. Put on one zero, their energies agreed within 0.13 meV per atom in nine of ten, but about one magnetic run in fifty ended in another state."}, "notes": ["The hull is built from a list of measured and predicted phases of these elements, in the same method. Most of those were relaxed by a learned potential and then loosely by DFT, which in a few left the potential's cell as it was.", "In our tests the cohesive energies of 22 transition metals missed by 0.4 eV per atom on average, and a compound carries its elements' errors in proportion.", "The states at the Fermi level are averaged over about 0.1 eV.", "A label such as Ba1 counts that element's sites, in the structure's order.", "The formation energy is relative to bcc Ba, fcc Rh and tetragonal In.", "Our list of phases has no other structure of this formula, so none was compared."], "caution": "Some of these results are doubtful; see the notes after them.", "values": {"formation_energy_eV_per_atom": -0.466, "energy_above_hull_meV_per_atom": 23, "cohesive_energy_eV_per_atom": 3.38, "band_gap_eV": 0.0, "states_at_fermi_level_per_eV_per_atom": 0.58, "unenhanced_sommerfeld_coefficient_mJ_per_K2_per_mol_of_atoms": 1.38, "density_g_per_cm3": 6.08, "volume_Å3_per_atom": 33.35, "magnetic_order": "ferromagnetic", "kind_of_order_is_decided_in_this_method": false, "net_moment_μB_per_formula_unit": 0.59, "dimensions_of_bonding": 3, "is_polar": false, "nearest_neighbours_Å": {"Rh–In": 2.75, "Ba–Rh": 3.03}, "neighbours": {"Ba1": "3 Rh (2 at 3.34 and 1 at 4.10 Å), 4 In (1 at 3.41, 1 at 3.71 and 2 at 3.73 Å) and 7 Ba at 4.03 to 4.30 Å", "Ba2": "2 Rh at 3.03 and 3.79 Å, 6 In (2 at 3.61, 2 at 3.63 and 2 at 3.66 Å) and 6 Ba at 3.93 to 4.30 Å", "Rh": "4 In (2 at 2.75 and 2 at 2.77 Å), 5 Ba (3 at 3.03 to 3.34 and 2 at 3.79 to 4.10 Å) and 1 Rh at 3.45 Å", "In1": "4 Rh at 2.75 Å, 2 In at 3.28 Å and 6 Ba (4 at 3.66 and 2 at 3.71 Å) [distorted icosahedron]", "In2": "2 Rh at 2.77 Å (101° apart), 1 In at 3.28 Å and 7 Ba at 3.41 to 3.73 Å"}, "lowest_mixture_of_other_formulas": [{"formula": "Ba2Rh2In", "space_group": "C2/c", "share_of_atoms": 0.556, "formation_energy_eV_per_atom": -0.418, "structure_is_from": "OQMD"}, {"formula": "BaIn", "space_group": "Cmcm", "share_of_atoms": 0.444, "formation_energy_eV_per_atom": -0.579, "structure_is_from": "the Materials Project"}], "energy_above_that_mixture_meV_per_atom": 23}, "structure": {"cell": {"a": 18.195, "b": 4.273, "c": 8.428, "beta": 113.65}, "sites": [["Ba", "4i", 0.2225, 0, 0.1798], ["Ba", "4i", 0.4253, 0, 0.6159], ["Rh", "4i", 0.42, 0, 0.0604], ["In", "2a", 0, 0, 0], ["In", "4i", 0.0993, 0, 0.7502]], "relaxed_in": "r²SCAN", "before_relaxation": {"source": "a calculated one from the Alexandria database", "space_group": "C2/m", "cell": {"a": 18.393, "b": 4.264, "c": 8.465, "beta": 112.76}, "sites": [["Ba", "4i", 0.2217, 0, 0.1817], ["Ba", "4i", 0.4268, 0, 0.6176], ["Rh", "4i", 0.4154, 0, 0.0529], ["In", "2a", 0, 0, 0], ["In", "4i", 0.1013, 0, 0.7498]]}}, "notes_on_the_results": {"notes": ["DFT reaches this structure both by itself and after a learned potential has taken the relaxation's first steps. No distortion of lower symmetry was looked for, except any that an order of spins or orbitals brings, so the crystal may be unstable against one.", "The relaxed crystal is itself among the listed phases, one from Alexandria.", "The magnetic order is undecided, since no order with opposed spins was tried. DFT often gives a metal weak moments that the real one lacks, so this one's may not be real."]}, "run_times": {"relaxation_and_ground_state": ["The learned potential PET-MAD, first guess at the structure, which DFT may not use (9 atoms): 16 s on 4 vCPUs (Intel Xeon).", "r²SCAN single point, 3 runs (9 atoms): from 13 s (135 k-points, light settings) to 20 s (36 k-points, spin-polarised) on 4 vCPUs (AMD EPYC), summing to 52 s.", "r²SCAN single point, 4 runs (9 atoms): from 12 s (135 k-points, spin-polarised, light settings) to 47 s (405 k-points, spin-polarised) on 16 vCPUs (AMD EPYC), summing to 84 s.", "r²SCAN relaxation, 3 runs (9 atoms): from 14 s (135 k-points, 5 steps) to 28 s (135 k-points, spin-polarised, 6 steps) on 16 vCPUs (AMD EPYC), summing to 57 s.", "r²SCAN single point with band energies (9 atoms, 405 k-points, bands at 214 k-points, spin-polarised): 51 s on 16 vCPUs (AMD EPYC).", "Together these used 56 vCPU-minutes."]}}